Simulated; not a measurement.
{"material": "Hf0.5Zr0.5O2 with Sr on 6.25% of the cation sites and compensating vacancies on 3.12% of the O sites, as a (111) film at +2% biaxial strain", "wanted": "its permittivity, stiffness and piezoelectric constants", "series": ["Hf0.5Zr0.5O2 with n Sr on cation sites and n anion vacancies, in a cell of 32 formula units, as a (111) film at +2% strain: the number n changes", "Hf0.5Zr0.5O2 with 2 Sr on cation sites and 2 anion vacancies, in a cell of 32 formula units, as a (111) film: the strain changes", "Fluorite oxides with 2 Sr on cation sites and 2 anion vacancies, in a cell of 32 formula units, as a (111) film at +2% strain: the host changes", "Hf0.5Zr0.5O2 with 2 X on cation sites and 2 anion vacancies, in a cell of 32 formula units, as a (111) film at +2% strain: the element X changes"], "method": "Plane-wave PAW DFT in our DFT code, at 0 K, in a neutral periodic cell of 32 formula units, Hf15Zr15Sr2O62, with a smooth cutoff centred at 570 eV (510 in HSE06). Structures were searched with the learned potential PET-MAD, and relaxed on the forces of r²SCAN+rVV10. The cations are in one fixed quasi-random arrangement. Vacancies and guest anions are on the lowest sites that a search of each stress-free phase found. The search for the tetragonal phase leans against forms in which Hf and Zr lose their eighth bond, so such a form can lie lower. The film is a bulk cell with no surfaces, whose plane is held at this strain from the same composition's stress-free polar phase (positive is tensile). It can stretch and shear out of that plane. The other phases are clamped to that plane, each in the lowest of the orientations that fit it best. One that wasn't found may last in an orientation that fits less well. Values in r²SCAN, PBEsol and LDA are each relaxed again in that functional, on its own lattice. Gaps are between the last filled and the first empty level on four k-points that include Γ, after a search for lower electronic states, and HSE06's are on the r²SCAN+rVV10 structures. Optical permittivities and Born charges are by perturbation theory, on k-points that our DFT code refines. The ions' harmonic response, the stiffness and the Berry phases are by finite differences on the k-point (¼, ¼, ¼).", "definitions": "Permittivities are relative and at fixed strain, stiffnesses are at fixed field, and piezoelectric constants are the proper ones. All are those of one domain, with no part from moving walls, hopping defects or a change of phase. Axes 1, 2 and 3 are x, y and z, which lie along or near each cell's a, b and c. In the polar phase a is the long axis, and c points along the polarisation as counted from the fluorite structure. The tetragonal phase has a cell like the fluorite's, and its fourfold axis is that of its largest shift, which is usually a. d33f is along the normal of the film, with the plane across it clamped. A mean is a third of the trace. Stiffnesses are the slopes of the stress in the strained state, and C13 is that of σ3. The effective polar frequency is that at which one vibration with all the Born charges' strength would give the ions' part of the permittivity. The shifts are means along axis 3, for a field or a strain along it, and linearity is tested only there. Coordinations are Hoppe's effective ones.", "known_errors": ["Mean errors of r²SCAN+rVV10 against measurements at room temperature, with marks that were set beforehand: monoclinic and polar fluorites' static permittivity, 17% on 4 values (mark 25%); bulk yttria-stabilised zirconia's static permittivity, 21% on 4 values (mark 20%) and 44% on 1 change with doping, which misses; doped tetragonal and cubic films' static permittivity, 41% on 6 values (mark 25%), which misses; yttria-stabilised zirconia's optical permittivity, 9% on 1 value (mark 10%).", "For HfO2 and its alloys alone, the sizes were off by these amounts: static permittivity −31 to +145% (8 values).", "For ZrO2 and its alloys alone, the sizes were off by these amounts: static permittivity −11 to +27% (6 values); optical permittivity +9% (1 value).", "Laboratories differ by up to about half on these permittivities. Stiffnesses, piezoelectric constants, strained films and uncompensated vacancies weren't checked against measurements.", "Against denser k-meshes, in one or two doped cells, the semilocal permittivities, stiffnesses and e33 moved by 0.2% at most, and the shears' e by under 2%, but the one k-point splits tetragonal HfO2's two equal principal values by up to 6%.", "In 16 polar cells VASP, along our DFT code's patterns of shifts, differed on average by 2.9% in the ions' part of ε33, 3.7% in e33 and 0.6% in C33.", "In 3 doped hafnias, the standard deviation between two or three quasi-random arrangements was 0 to 2% in the monoclinic phase's mean static permittivity, 1 to 5% in the polar one's, 18 to 39% in the tetragonal one's and 7 to 43% in e33.", "In 5 doped zirconias, the standard deviation between two or three quasi-random arrangements was 0 to 1% in the monoclinic phase's mean static permittivity, 1 to 10% in the polar one's, 2 to 7% in the tetragonal one's and 3 to 32% in e33."], "doubts": ["Some of these results are doubtful; see the notes after them."], "phases": {"polar orthorhombic (Pca2₁)": {"mean_static_permittivity": {"r²SCAN+rVV10": 28.1, "r²SCAN": 31.4, "PBEsol": 31.1, "LDA": 28.2}, "static_permittivity_normal_to_the_film": {"r²SCAN+rVV10": 26.9, "r²SCAN": 29.8, "PBEsol": 30.8, "LDA": 30.3}, "static_permittivity_11_22_33": {"r²SCAN+rVV10": [24.4, 26.6, 33.3], "r²SCAN": [23.1, 29.5, 41.7], "PBEsol": [24.6, 30.1, 38.5], "LDA": [24.8, 27.1, 32.7]}, "mean_optical_permittivity": {"r²SCAN+rVV10": 4.76, "r²SCAN": 4.73, "PBEsol": 5.16, "LDA": 5.19}, "e33_C_per_m2": {"r²SCAN+rVV10": -1.51, "r²SCAN": -1.67, "PBEsol": -1.17, "LDA": -1.28}, "e31_C_per_m2": {"r²SCAN+rVV10": -1.79, "r²SCAN": -2.22, "PBEsol": -1.3, "LDA": -0.37}, "e32_C_per_m2": {"r²SCAN+rVV10": -2.5, "r²SCAN": -2.27, "PBEsol": -1.85, "LDA": -1.98}, "e15_C_per_m2": {"r²SCAN+rVV10": -0.46, "r²SCAN": -0.46, "PBEsol": -0.18, "LDA": 0.18}, "e24_C_per_m2": {"r²SCAN+rVV10": 0.55, "r²SCAN": 0.48, "PBEsol": 0.51, "LDA": 0.85}, "d33f_pm_per_V": {"r²SCAN+rVV10": 1.23, "r²SCAN": 1.47, "PBEsol": 3.1, "LDA": 8.23}, "C11_C22_C33_GPa": {"r²SCAN+rVV10": [286, 331, 347], "r²SCAN": [250, 344, 355], "PBEsol": [255, 336, 345], "LDA": [289, 350, 360]}, "C23_C13_C12_GPa": {"r²SCAN+rVV10": [103, 86, 104], "r²SCAN": [98, 66, 78], "PBEsol": [105, 78, 93], "LDA": [117, 108, 129]}, "C44_C55_C66_GPa": {"r²SCAN+rVV10": [75, 55, 69], "r²SCAN": [70, 38, 51], "PBEsol": [67, 46, 53], "LDA": [71, 57, 74]}, "gap_eV": {"r²SCAN+rVV10": 4.01, "r²SCAN": 4.26, "PBEsol": 3.73, "LDA": 3.55, "HSE06": 5.11}, "lattice_constants_A": {"r²SCAN+rVV10": [5.308, 5.09, 5.145], "r²SCAN": [5.283, 5.106, 5.167], "PBEsol": [5.296, 5.085, 5.139], "LDA": [5.245, 5.046, 5.095]}, "what_explains_them_in_r²SCAN+rVV10": {"angles_deg": [91.4, 91.6, 91.4], "volume_per_cation_site_A3": 34.72, "density_g_per_cm3": 7.792, "by_element": {"Sr": {"coordination": 6.3, "bond_A": 2.474, "bader_charge_e": 1.6, "mean_born_charge_e": 2.62, "shift_against_O_pm_per_MV_per_cm": 2.37, "shift_against_O_pm_per_percent_of_strain": -1.8}, "Hf": {"coordination": 6.5, "bond_A": 2.134, "bader_charge_e": 2.72, "mean_born_charge_e": 5.2, "shift_against_O_pm_per_MV_per_cm": 4.39, "shift_against_O_pm_per_percent_of_strain": -1.19}, "Zr": {"coordination": 6.3, "bond_A": 2.144, "bader_charge_e": 2.68, "mean_born_charge_e": 5.26, "shift_against_O_pm_per_MV_per_cm": 3.66, "shift_against_O_pm_per_percent_of_strain": -1.09}, "O": {"coordination": 3.2, "bond_A": 2.143, "bader_charge_e": -1.36, "mean_born_charge_e": -2.61}}, "mean_stress_in_the_plane_GPa": 5.7, "anions'_mean_polar_shift_A": 0.252, "vacancies'_and_guest_anions'_sites": [{"what": "anion vacancy", "bonded_sites": ["Hf", "Sr", "Zr"], "nearest_dopant_A": 2.1, "nearest_vacancy_A": 7.1}, {"what": "anion vacancy", "bonded_sites": ["Hf", "Sr", "Zr"], "nearest_dopant_A": 2.0, "nearest_vacancy_A": 7.1}], "effective_polar_frequency_per_cm": 261, "ions'_part_of_the_permittivity_33": {"linear": 28.6, "between fields of ±1 MV/cm": 81.9}, "with_the_ions_clamped": {"e33_C_per_m2": 0.52, "C33_GPa": 400}, "ions'_part_of_e33_C_per_m2": {"linear": -2.03, "between strains of ±0.5%": -2.12}}}, "tetragonal (P4₂/nmc)": {"orientation": "It has its fourfold axis at about 55° to the film's normal.", "mean_static_permittivity": {"r²SCAN+rVV10": 31.5, "r²SCAN": 33.2, "PBEsol": 35.8, "LDA": 29.3}, "static_permittivity_normal_to_the_film": {"r²SCAN+rVV10": 24.2, "r²SCAN": 25.1, "PBEsol": 26.0, "LDA": 24.0}, "static_permittivity's_principal_values": {"r²SCAN+rVV10": [22.4, 25.9, 46.1], "r²SCAN": [23.1, 26.8, 49.6], "PBEsol": [23.9, 27.8, 55.7], "LDA": [22.4, 25.8, 39.7]}, "mean_optical_permittivity": {"r²SCAN+rVV10": 4.79, "r²SCAN": 4.77, "PBEsol": 5.21, "LDA": 5.21}, "gap_eV": {"r²SCAN+rVV10": 4.23, "r²SCAN": 4.25, "PBEsol": 3.74, "LDA": 3.73, "HSE06": 5.39}, "lattice_constants_A": {"r²SCAN+rVV10": [5.182, 5.188, 5.117], "r²SCAN": [5.197, 5.205, 5.127], "PBEsol": [5.174, 5.178, 5.109], "LDA": [5.13, 5.129, 5.07]}, "share_of_Hf_and_Zr_with_eight_bonds_of_those_that_vacancies_allow": {"r²SCAN+rVV10": 0.22, "r²SCAN": 0.22, "PBEsol": 0.22, "LDA": 0.22}, "what_explains_them_in_r²SCAN+rVV10": {"angles_deg": [90.6, 93.4, 91.8], "volume_per_cation_site_A3": 34.31, "density_g_per_cm3": 7.885, "by_element": {"Sr": {"coordination": 7.3, "bond_A": 2.484, "bader_charge_e": 1.6, "mean_born_charge_e": 2.56, "shift_against_O_pm_per_MV_per_cm": 1.02}, "Hf": {"coordination": 6.4, "bond_A": 2.129, "bader_charge_e": 2.72, "mean_born_charge_e": 5.19, "shift_against_O_pm_per_MV_per_cm": 1.27}, "Zr": {"coordination": 6.8, "bond_A": 2.164, "bader_charge_e": 2.69, "mean_born_charge_e": 5.32, "shift_against_O_pm_per_MV_per_cm": 1.21}, "O": {"coordination": 3.4, "bond_A": 2.154, "bader_charge_e": -1.36, "mean_born_charge_e": -2.62}}, "mean_stress_in_the_plane_GPa": 4.0, "anions'_mean_tetragonal_shift_along_a_b_c_A": [0.01, 0.25, 0.05], "vacancies'_and_guest_anions'_sites": [{"what": "anion vacancy", "bonded_sites": ["Hf", "Zr", "Zr", "Zr"], "nearest_dopant_A": 4.4, "nearest_vacancy_A": 5.9}, {"what": "anion vacancy", "bonded_sites": ["Hf", "Sr", "Zr", "Zr"], "nearest_dopant_A": 2.1, "nearest_vacancy_A": 5.9}], "effective_polar_frequency_per_cm": 245, "ions'_part_of_the_permittivity_33": {"linear": 30.5, "between fields of ±1 MV/cm": 30.5}}}, "monoclinic (P2₁/c)": {"orientation": "It has its long axis (when stress-free) at about 55° to the film's normal, its twofold axis at about 55° to the film's normal and the normal within its obtuse angle.", "mean_static_permittivity": {"r²SCAN+rVV10": 19.6, "r²SCAN": 20.0, "PBEsol": 20.5, "LDA": 19.4}, "static_permittivity_normal_to_the_film": {"r²SCAN+rVV10": 20.6, "r²SCAN": 21.0, "PBEsol": 21.4, "LDA": 20.2}, "static_permittivity's_principal_values": {"r²SCAN+rVV10": [16.9, 20.6, 21.4], "r²SCAN": [16.9, 21.2, 21.9], "PBEsol": [17.3, 21.8, 22.4], "LDA": [16.7, 20.4, 21.1]}, "mean_optical_permittivity": {"r²SCAN+rVV10": 4.75, "r²SCAN": 4.71, "PBEsol": 5.15, "LDA": 5.17}, "gap_eV": {"r²SCAN+rVV10": 4.2, "r²SCAN": 4.26, "PBEsol": 3.7, "LDA": 3.64, "HSE06": 5.28}, "lattice_constants_A": {"r²SCAN+rVV10": [5.154, 5.335, 4.979], "r²SCAN": [5.174, 5.346, 4.994], "PBEsol": [5.147, 5.332, 4.97], "LDA": [5.096, 5.294, 4.929]}, "what_explains_them_in_r²SCAN+rVV10": {"angles_deg": [90.5, 95.4, 90.4], "volume_per_cation_site_A3": 34.08, "density_g_per_cm3": 7.938, "by_element": {"Sr": {"coordination": 5.6, "bond_A": 2.433, "bader_charge_e": 1.6, "mean_born_charge_e": 2.68, "shift_against_O_pm_per_MV_per_cm": 0.97}, "Hf": {"coordination": 6.5, "bond_A": 2.12, "bader_charge_e": 2.71, "mean_born_charge_e": 5.15, "shift_against_O_pm_per_MV_per_cm": 0.56}, "Zr": {"coordination": 6.4, "bond_A": 2.133, "bader_charge_e": 2.67, "mean_born_charge_e": 5.2, "shift_against_O_pm_per_MV_per_cm": 0.59}, "O": {"coordination": 3.3, "bond_A": 2.128, "bader_charge_e": -1.35, "mean_born_charge_e": -2.59}}, "mean_stress_in_the_plane_GPa": -1.8, "vacancies'_and_guest_anions'_sites": [{"what": "anion vacancy", "bonded_sites": ["Hf", "Sr", "Zr"], "nearest_dopant_A": 2.1, "nearest_vacancy_A": 7.3}, {"what": "anion vacancy", "bonded_sites": ["Hf", "Sr", "Zr"], "nearest_dopant_A": 2.1, "nearest_vacancy_A": 7.3}], "effective_polar_frequency_per_cm": 329, "ions'_part_of_the_permittivity_33": {"linear": 15.7, "between fields of ±1 MV/cm": 15.7}}}}, "changes": {"from": "Hf0.5Zr0.5O2 with Sr on 6.25% of the cation sites and compensating vacancies on 3.12% of the O sites, as a (111) film at 0% biaxial strain", "the polar phase's static permittivity normal to the film": {"r²SCAN+rVV10": 3.0, "r²SCAN": 4.8, "PBEsol": 5.4, "LDA": 6.5, "methods_agree_on_the_sign": "yes"}, "the polar phase's e33, in C/m²": {"r²SCAN+rVV10": -0.05, "r²SCAN": -0.4, "PBEsol": 0.17, "LDA": 0.3, "methods_agree_on_the_sign": "no"}, "the polar phase's d33 with its plane clamped, in pm/V": {"r²SCAN+rVV10": 4.83, "r²SCAN": 5.62, "PBEsol": 6.52, "LDA": 11.01, "methods_agree_on_the_sign": "yes"}, "the tetragonal phase's static permittivity normal to the film, with its fourfold axis at about 55° to the film's normal": {"r²SCAN+rVV10": -9.2, "r²SCAN": -13.8, "PBEsol": -11.6, "LDA": -10.9, "methods_agree_on_the_sign": "yes", "note": "In at least one method the other case's tetragonal cell is far from its pure phase."}}, "r²SCAN+rVV10_structure_of_the_polar_phase": {"cell_A": [[10.614, -0.115, -0.141], [-0.147, 10.178, -0.141], [-0.147, -0.115, 10.289]], "fractional_positions": {"Sr": "0.0014 0.0089 0.9996; 0.7505 0.5107 0.7523", "Hf": "0.9816 0.9871 0.5048; 0.0207 0.7539 0.2470; 0.9799 0.4923 0.5022; 0.0111 0.2616 0.7452; 0.7348 0.7590 0.4952; 0.7317 0.2552 0.5046; 0.4955 0.7588 0.7330; 0.5133 0.7553 0.2463; 0.4917 0.4892 0.0033; 0.4858 0.4843 0.5033; 0.5145 0.2535 0.7479; 0.2641 0.9927 0.2520; 0.2392 0.7541 0.0011; 0.2313 0.7584 0.4989; 0.2508 0.2637 0.9901", "Zr": "0.0177 0.7540 0.7496; 0.9857 0.4837 0.9955; 0.0030 0.2668 0.2658; 0.7666 0.9866 0.7455; 0.7677 0.9968 0.2584; 0.7459 0.7674 0.0182; 0.7653 0.4946 0.2523; 0.7344 0.2557 0.0021; 0.4920 0.9822 0.9927; 0.4820 0.9898 0.4975; 0.5146 0.2565 0.2497; 0.2581 0.9915 0.7552; 0.2686 0.4919 0.7468; 0.2670 0.4919 0.2484; 0.2322 0.2526 0.4993", "O": "0.8526 0.8420 0.8683; 0.8834 0.8503 0.6239; 0.8627 0.8585 0.3789; 0.8830 0.8488 0.1372; 0.9514 0.5919 0.8291; 0.8258 0.5971 0.5444; 0.9367 0.5884 0.3148; 0.8132 0.5867 0.0541; 0.8772 0.3328 0.8840; 0.8854 0.3527 0.6199; 0.8599 0.3556 0.3770; 0.8869 0.3654 0.1326; 0.9273 0.0887 0.7885; 0.8103 0.0818 0.5586; 0.9356 0.0922 0.3288; 0.8189 0.1089 0.0958; 0.6095 0.8560 0.8741; 0.6265 0.8848 0.6239; 0.6092 0.8894 0.3748; 0.6377 0.8992 0.1259; 0.5843 0.6444 0.5903; 0.6819 0.6625 0.3163; 0.5743 0.6568 0.0761; 0.6069 0.3756 0.8835; 0.6212 0.3768 0.6179; 0.6146 0.3957 0.3751; 0.6362 0.3909 0.1270; 0.6724 0.1369 0.8355; 0.5710 0.1455 0.5827; 0.6760 0.1576 0.3288; 0.5585 0.1527 0.0782; 0.3634 0.8558 0.8706; 0.3766 0.8622 0.6207; 0.3601 0.8542 0.3706; 0.3921 0.8612 0.1201; 0.4614 0.5913 0.8278; 0.3335 0.6033 0.5826; 0.4339 0.5923 0.3269; 0.3246 0.5892 0.0749; 0.3674 0.3611 0.8702; 0.3834 0.3553 0.6235; 0.3608 0.3594 0.3735; 0.3892 0.3584 0.1226; 0.4225 0.0961 0.8317; 0.3159 0.0943 0.5775; 0.4275 0.0951 0.3282; 0.2897 0.0929 0.0769; 0.1254 0.8765 0.8709; 0.1316 0.8942 0.6225; 0.1118 0.8892 0.3785; 0.1471 0.8735 0.1345; 0.1975 0.6518 0.8252; 0.0779 0.6531 0.5757; 0.1852 0.6519 0.3283; 0.0802 0.6410 0.0820; 0.1233 0.3916 0.8757; 0.1360 0.3925 0.6251; 0.1111 0.3961 0.3767; 0.1321 0.3488 0.1222; 0.1671 0.1491 0.8390; 0.0682 0.1584 0.5704; 0.1742 0.1542 0.3194"}}, "notes_on_the_results": {"doubts": ["In r²SCAN and PBEsol the polar cell lies 30 to 34% of the way from the pure phase to the tetragonal phase, so its piezoelectric constants can be far from an undistorted one's.", "The polar phase's ions don't respond linearly to fields of ±1 MV/cm in r²SCAN+rVV10, so its linear values may hold only for much smaller ones.", "The polar phase's atoms moved further after its cell was relaxed, which leaves a stress of 1.5 GPa in PBEsol.", "In every method the tetragonal cell has distorted with the cell's own period, and only 22% of the Hf and Zr that could have eight bonds keep them. That can halve its permittivity."]}, "run_times": ["one phase's search with PET-MAD, and its r²SCAN+rVV10 relaxations in our DFT code, 3 runs (94 atoms): 1,223 to 1,786 s each on 4 vCPUs (AMD EPYC).", "one phase's search with PET-MAD, and its r²SCAN+rVV10 relaxations in our DFT code, 3 runs (94 atoms): 1,847 to 3,118 s each on 8 vCPUs (AMD EPYC).", "one phase's r²SCAN+rVV10 relaxations in our DFT code as a clamped film, with starts and steps from PET-MAD, 3 runs (94 atoms): 215 to 929 s each on 8 vCPUs (AMD EPYC, Intel Xeon).", "r²SCAN+rVV10 relaxations and responses to fields and strains, for 3 phases, in our DFT code (94 atoms): 3,653 s on 16 vCPUs (Intel Xeon).", "the phases relaxed again in r²SCAN, in our DFT code, with steps from PET-MAD (94 atoms): 717 s on 8 vCPUs (Intel Xeon).", "r²SCAN relaxations and responses to fields and strains, for 3 phases, in our DFT code (94 atoms): 3,863 s on 16 vCPUs (Intel Xeon).", "the phases relaxed again in PBEsol, in our DFT code, with steps from PET-MAD (94 atoms): 180 s on 8 vCPUs (AMD EPYC).", "PBEsol relaxations and responses to fields and strains, for 3 phases, in our DFT code (94 atoms): 1,594 s on 16 vCPUs (AMD EPYC).", "the phases relaxed again in LDA, in our DFT code, with steps from PET-MAD (94 atoms): 296 s on 8 vCPUs (Intel Xeon).", "LDA relaxations and responses to fields and strains, for 3 phases, in our DFT code (94 atoms): 1,097 s on 16 vCPUs (Intel Xeon).", "HSE06 single points in our DFT code, with a search for lower electronic states (94 atoms): 29 s on one H100."]}